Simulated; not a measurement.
{"formula": "CoVI6", "space_group": "C2/m", "property": "magnetic ground state among collinear orders", "method": {"name": "r²SCAN+U+rVV10 (U = 2.3 eV on Co and 1 eV on V)", "program": "dft", "known_error": "On oxides and halides with a U in our tests, it told rightly whether a magnet has a net moment or is an antiferromagnet in 158 of 184, missed measured ordered moments by 0.3 μB on average, and gave an order to 10 of 11 that really have none. Its competing phases and elements may have used any of our builds. Put on one zero, their energies agreed within 0.13 meV per atom in nine of ten, but about one magnetic run in fifty ended in another state."}, "notes": ["The moments are spins alone, and a site's is that within a sphere whose radius is about 0.4 of its atom's shortest bond.", "A label such as I1 counts that element's sites, in the structure's order.", "The values with spin–orbit coupling rest on a further run, with no atom moved and the spins started along c. All the others leave it out.", "The polarisation is averaged over about 0.1 eV.", "Moments that are too large can reverse the polarisation's sign, as they do in iron."], "caution": "Some of these results are doubtful; see the notes after them.", "values": {"magnetic_order": "ferromagnetic", "kind_of_order_is_decided_in_this_method": true, "net_moment_μB_per_formula_unit": 4.09, "magnetisation_T": 0.17, "site_moments_μB": {"Co": 2.56, "V": 1.97, "I1": -0.07, "I2": -0.08}, "spin_polarisation_at_fermi_level_percent": 64, "with_spin_orbit": {"sizes_of_spin_moments_μB": {"Co": 2.56, "V": 1.98}, "net_spin_moment_μB_per_formula_unit": 4.68}, "without_it_on_the_same_k_points": {"sizes_of_spin_moments_μB": {"Co": 2.56, "V": 1.97}, "net_spin_moment_μB_per_formula_unit": 4.05}, "list_of_orders": [{"order": "parallel spins", "energy_meV_per_magnetic_atom": 0}, {"order": "spins opposed in all of the Co–V pairs at 3.35 Å and all of the Co–Co pairs at 6.82 Å", "energy_meV_per_magnetic_atom": 13.8}, {"order": "spins opposed in half of the Co–V pairs at 3.35 Å and all of the Co–Co pairs at 6.82 Å", "energy_meV_per_magnetic_atom": 17.9}, {"order": "Co opposed to V (spins opposed in all of the Co–V pairs at 3.35 Å and none of the Co–Co pairs at 6.82 Å)", "energy_meV_per_magnetic_atom": 18.0}]}, "structure": {"cell": {"a": 6.918, "b": 11.766, "c": 6.707, "beta": 90.29}, "sites": [["Co", "2a", 0, 0, 0], ["V", "2c", 0, 0, 0.5], ["I", "4i", 0.321, 0, 0.7475], ["I", "8j", 0.1559, 0.1622, 0.2527]], "relaxed_in": "r²SCAN+U+rVV10 (U = 2.3 eV on Co and 1 eV on V)", "starting_structure": "a calculated one from the Alexandria database"}, "ground_state": {"method": "r²SCAN+U+rVV10", "program": "dft", "energy_above_hull_meV_per_atom": 92}, "notes_on_the_results": {"notes": ["By their coarse meshes of k-points, the list's energies can be several meV off.", "The crystal's relaxation moved far from the starting structure.", "This is the lowest state found from 26 collinear starts. The list's distances and energies, per Co or V atom, are from rougher runs with fewer k-points, on one structure close to the final one. With the two compared states relaxed and with the full k-points, the best other state lies 9.3 meV per Co or V atom higher. The list leaves out further states, from +19.3 up.", "The electrons with a U may settle in several states, and this is the lowest that a search found in this cell. A run that starts from free atoms' orbitals, with high parallel spins, ends instead in another metallic state. That lies 14 meV per atom above the lowest state that a search of the orbitals finds, with both on a starting guess that a learned potential had relaxed and DFT hadn't.", "It isn't a half-metal: the minority spin has a gap of 1.80 eV, but the Fermi level lies 0.06 eV below it.", "The crystal comes out as a metal with its U, which suits insulators: a U favours moments, and an order of charges or orbitals that would open a gap can be missed."]}}